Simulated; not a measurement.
{"formula": "HfTi2Mn", "space_group": "Immm", "property": "Bader charges", "method": {"name": "r²SCAN, with Bader's analysis of the density", "program": "our DFT code", "known_error": "In our tests on over 100 crystals, our DFT code's and VASP's mean charges of an element differed by 0.01 e in the median, and by about 0.3 e at most, in perchlorates, where our DFT code's match a calculation with all the electrons."}, "notes": ["A Bader charge is not an oxidation state: in a salt it's usually smaller, and in an alloy it also counts how the atoms share the space.", "Our own script averages the atoms' charges, and gives any maximum of the density on a bond between two like atoms of a non-metal or metalloid to those atoms.", "Electrons between the atoms, as in an electride, count as an atom's unless the density has a maximum there.", "The values leave out spin–orbit coupling."], "structure": {"cell": {"a": 3.103, "b": 4.584, "c": 9.245}, "sites": [["Hf", "2a", 0, 0, 0], ["Ti", "4j", 0.5, 0, 0.2892], ["Mn", "2c", 0.5, 0.5, 0]], "relaxed_in": "r²SCAN", "starting_structure": "a calculated one from the Alexandria database"}, "values": {"mean_charges_e": {"Hf": 0.64, "Ti": 0.65, "Mn": -1.94}, "mean_basin_volumes_Å3": {"Hf": 17.9, "Ti": 13.5, "Mn": 20.8}}, "ground_state": {"method": "r²SCAN", "program": "our DFT code", "energy_above_hull_meV_per_atom": 21, "magnetic_order": "none"}, "run_times": {"this_property": ["Our DFT code, r²SCAN single point with Bader charges (4 atoms, 3,000 k-points): 41 s on 4 vCPUs (AMD EPYC)."]}}